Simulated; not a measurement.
{"film": "NiAl", "face": "NiAl(110)", "precursor": "NiCp(NO)", "co_reactants": ["AlH(CH3)2"], "abbreviations": {"CpH": "cyclopentadiene, C5H6", "Cp": "cyclopentadienyl, C5H5"}, "about": "A calculated cycle of thermal atomic layer deposition (ALD), in growth on one face of the film itself, so it says nothing of nucleation on another material. Its values are calculated, and use a measurement only where they say so. The precursor and the process may never have been tried, and volatility wasn't calculated. * marks an adsorbed species, (g) a gas and (s) a solid. Formulas show which atoms are joined, and no multiple bonds.", "caveat": "In rev-vdW-DF2's tests of this slab with Cl, CO and an adatom, a finer k-mesh than the energies' moved an energy of adsorption by up to 0.02 eV (1.2%), a wider cell (where the site was the same) by 0.01 eV (1.1%), and more held layers by 0.04 eV (2.9%), where the percentages are of those energies' mean size.", "series": ["Thermal ALD on NiAl(110) with AlH(CH3)2, in which the metal's precursor changes", "Thermal ALD on NiAl(110) from NiCp(NO), in which the co-reactant changes", "Thermal ALD from NiCp(NO) and AlH(CH3)2, in which the film or its face changes"], "conditions": "NiCp(NO) at 10 Pa for 2 s, then AlH(CH3)2 at 100 Pa for 10 s, each followed by 5 s in vacuum. Single AlH(CH3)2 units are in equilibrium with larger molecules, which are taken to land as such units with no barrier.", "method": {"slab": "The slab was cut from the crystal at rev-vdW-DF2's lattice (a = 2.881 Å), and is 6.2 Å thick, with its lowest 50% of atoms held and Al and Ni outermost. In rev-vdW-DF2 it had the lowest surface energy of 8 endings of 5 low-index faces that aren't polar, each in its smallest cell, at chemical potentials midway between those of the film's equilibria with its two neighbouring solids.", "dft": "Plane-wave PAW DFT in our DFT code. Each adsorbed fragment and each step was calculated alone on a slab about 11 to 14 Å wide. Learned potentials proposed poses and paths, and rev-vdW-DF2 gave the structures and the adsorbates' harmonic vibrations. r²SCAN+rVV10, optB88-vdW and RPBE are single points on those. optB88-vdW is close kin to rev-vdW-DF2, so their agreement shows little. RPBE has no dispersion, and can leave a molecule unbound on those structures, which acts as a false barrier to its landing, so its kinetics means little for bulky precursors.", "network": "The steps were listed by rule: the loss of each ligand, the scissions of small fragments, chosen transfers of H and of ligands, and the ways to volatile products. A step outside that list may be faster. A metal complex or silane that any of our cycles doses is taken only in the pose in which it lands, even where a step makes it on the face. Some have a form that is lower by 0.2 to about 2 eV, so such a step can be far too slow. A larger ligand breaks down only by the one or two routes that a rough search with the learned potential PET-MAD found easiest, and takes H in one order. That choice matters: for one Ru precursor, adding other cycles' carbon fragments cut the growth 7 to 600 times, and the precursor's own deposition thousands of times. The co-reactant by itself runs on all this cycle's steps, which depend on the precursor's ligands, so its own deposit, and whether growth counts as self-limited, can differ greatly between cycles on one face.", "rates": "Harmonic transition-state theory, on the adsorbates' own modes less a saddle's lowest, with those under 50 cm⁻¹ raised to that, and ideal gases with their full entropy. There's no tunnelling, and equivalent paths count once. Diffusion and a molecule's landing in its adsorbed state are assumed to have no barrier. An atom joins or leaves a solid, with no barrier, as a bare adatom. On a flat face a lone one usually lies well above the solid, so the last ligand may leave more easily at a real step or island. A metal atom can also do so with one of the face's O, as at a kink, and in a further run with one halogen. Either can give etching, which may or may not be real. Where DFT's layers of a compound film's own elements, or of Al or Zn, gather into islands, atoms also pass straight between those and the solids, which can speed etching as well as growth, though a step's values are a lone adatom's. Other atoms first have to leave theirs.", "simulation": "Our own mean-field rate equations, with 15 sites a nm² and nothing fitted to measurements, ran from the clean face for up to 100 cycles. Residues can go on building up for thousands, so even a growth that isn't marked as still changing may later fall, or stop. By-products never return, one with a metal, Si or B but no C or H leaves no faster than its vapour pressure in that functional allows (where it isn't also a reactant, and the calculated solids and 100 Pa of O2 can make it up; RPBE's is often many powers of ten above the others', and can give false etching), and the face keeps its structure. In a cycle, residues stay on top and block the face, and a solid that their chemical potentials favour is only noted. The precursor was also run by itself, on the steps that all its cycles on this face share, and once more with its metal's carbides, nitrides, oxides and phosphides free to grow and one atomic layer of the film within reach. Any carbon of its own can also become graphite, with no barrier, in a third such run, and in no other. In those three its own O, and its N except on a nitride, are crowded as its other fragments are. No other solid has a surface of its own, so the model can miss the growth of an oxide that ends a real window. The cycles ended sooner only where they repeated exactly, or were very slow to integrate. Any others are marked as still changing if their deposit varied by over 5% plus 0.005 atoms a nm² in the last 30, unless they swing. A swing's mean can depend on the time steps. The metal and each calculated compound of the film's two elements can grow, with no barrier to nucleation or to mixing, though a bare metal atom reaches a compound only through its pure solid, and one atomic layer of the earlier film can react in each cycle, or in the whole of a reactant's run by itself. Many windows rest on that depth. Bare foreign adatoms that are under 1e-20 a site name no solid, unless the face also holds islands of them, or bare carbon chains.", "crowding": "A fragment's binding weakens as in DFT's layers of it, or of one with the same two or more atoms other than H, and steeply beyond the densest, which a small cell can make too sharp for a large ligand. Any other, and NH3, is raised by the layer's spreading pressure times its van der Waals footprint, and if it's volatile by at most its binding. Any attraction in DFT's layers is left out, unless single atoms gather into islands. A gas with a calculated vapour pressure counts as volatile above 1e-4 Pa, a sharp switch that can itself start or stop the growth. Only this cycle's own layers lend their curves, so another cycle on this face may crowd the same fragment differently. A molecule that may lie on top of the layer takes almost no room, so one that evaporates slowly can pile up past a layer. A metal complex's saddle is raised as its reactants are, and any other by the mean of its two sides. There are no hydrogen bonds between unlike species, so NH3 and H2O are hindered too much. In 5678 of our rev-vdW-DF2 calculations of a fragment or a saddle in a layer of another, made after this rule was chosen, the mean rise was 0.52 eV, and 0.80 eV by this rule, whose mean error was 0.50 eV (77% of the rises' mean size). 40% of those layers were of O, CO, Cl or F, and 75% on pure metals. A full layer can jam, since a step's products need their whole size in it, which can give a false lack of growth. Growth can be very sensitive to those sizes: making one residue 7% smaller cut one cycle's a hundredfold, and giving fragments that differ only in H their own sizes, in place of one, moved some onsets by over 200 K, in several functionals alike. The model also assumes that H crowds only H, that bare metal atoms crowd only each other, that a co-reactant's own O, N, halogen, Si, B, Al or Zn species crowd only each other (but for O beside a halide or oxide precursor), and that all the rest crowd each other. In DFT's layers those groups do crowd each other. The assumption stands in for a real layer's defects and for reactions on top of it, so the groups' amounts can add up to more than a real face holds. One further run has a single group. Where a layer was calculated in two cells, and its lone fragment binds more strongly in the wider one than in the narrower, that gain is left out, as is any smaller repulsion."}, "checks_against_measurements": ["This model missed our pass mark against published processes (70% of each outcome right, and temperatures within 50 K, better than guessing their median and 75% in order). So did an earlier version, whose cases guided its changes. It ran at its own doses, on flat faces, and is fitted to no case, but wasn't built blind to any. Growth counted, self-limited or not, at any temperature that the paper tried, unless one foreign solid stayed favoured. The figures are rev-vdW-DF2's. Its new cases are too few for a pass. Of 6 processes that grew the metal, it grew it in 3, but all of those are just old cases with one more dose. In 6 that grew an oxide or a nitride, it grew no metal, but nothing else either. For 7 precursors, its temperatures of decomposition were a mean 219 K from the published ones (42% of the absolute temperature; +162 K with its sign), or 120 K (23%; +40 K) if their carbon can become graphite, against 85 K for guessing their median. Many of the published ones are only upper bounds, and one is disputed. On the old cases, which are no test of the changes, it grew the metal in 19 of the 24 that did (RPBE in 4, and rev-vdW-DF2 in 2 if every adsorbate crowds every other), and wrongly in 3 of the 11 that didn't. It was off by 78 K (16%; +58 K) in 18 lowest reported temperatures of growth, against 47 K for guessing, and by 267 K (50%; +255 K) in 8 of decomposition, or 126 K (24%; +37 K) with graphite, against 86 K. Temperatures outside 50 to 650 °C count as those ends, and without graphite 9 of the 15 precursors didn't decompose below 650 °C. Most of the processes that grew the metal burn the ligands of Ru, Rh or Ir, and none confirms the model's growth from a chloride, or of a silicide or an aluminide.", "Against the tabulated enthalpies of 26 whole reactions of 12 precursors (halides, carbonyls and RuO₄), for each molecule of precursor, the mean absolute error was 1.57 eV (47% of the mean size) in rev-vdW-DF2, 1.59 (47%) in r²SCAN+rVV10, 1.94 (57%) in optB88-vdW and 1.76 (52%) in RPBE. Every one was too far uphill in every method, so the methods' spread doesn't show this error. VASP repeated three of them in all but RPBE, and was a further 0.05 to 0.36 eV uphill (2% to 13% of the error). In rev-vdW-DF2, 93 differences between them of over 0.3 eV (5.1 on average) were 15% off, and 95% had the right sign. So rev-vdW-DF2 missed our pass mark (0.5 eV and 15%). For 3 that burn two precursors' ligands, the mean absolute error was 5.53 eV (8.9% of the mean size) in rev-vdW-DF2, 4.46 (7.1%) in r²SCAN+rVV10, 5.67 (9.1%) in optB88-vdW and 4.88 (7.8%) in RPBE. So rev-vdW-DF2 missed our pass mark (the same).", "Against 15 barriers of small molecules on Ru, Rh, Ir and NiAl, derived from measurements (three are those of functionals that match molecular beams, one of them RPBE), the mean absolute error was 0.41 eV (46% of the mean size) in rev-vdW-DF2, 0.50 (55%) in r²SCAN+rVV10, 0.35 (39%) in optB88-vdW and 0.16 (18%) in RPBE. On average rev-vdW-DF2 put the 7 from the gas 0.56 eV (77%) too low, the 5 splittings on the surface 0.29 eV (31%) too low and the 3 recombinations 0.28 eV (22%) too high. In rev-vdW-DF2, 29 differences between them of over 0.2 eV (0.87 on average) were 58% off, and 86% had the right sign. So rev-vdW-DF2 missed our pass mark (0.2 eV and 25%, with differences under 50% off and 85% right in sign). RPBE met it. Trends between faces are barely tested. No measured case had a halogen, a precursor or a large ligand, or was on Mo or a silicide.", "Against 9 binding energies of H, O and small molecules on Ru, Rh and Ir, derived from measurements, the mean absolute error was 0.33 eV (29% of the mean size) in rev-vdW-DF2, 0.49 (43%) in r²SCAN+rVV10, 0.33 (29%) in optB88-vdW and 0.29 (25%) in RPBE. In rev-vdW-DF2, all of them were too strong. RPBE's error is mostly that of NH₃ and two alkanes, which it binds too weakly or not at all. In rev-vdW-DF2, 7 differences between them of over 0.2 eV (0.61 on average) were 25% off, and 100% had the right sign. So rev-vdW-DF2 missed our pass mark (0.2 eV and 25%, with differences under 50% off and 85% right in sign). Trends between faces are barely tested. No measured case had a halogen, a precursor or a large ligand, or was on Mo or a compound."], "this_network": {"fragments": 90, "steps": {"with a saddle": 121, "with no saddle on their lowest proposed path": 5, "dropped, since a fragment of theirs falls apart by itself": 1}, "layers": 21}, "how_steps_are_given": "Each functional's list is the reaction energy and the barrier (electronic, in eV), and log10 of the rate constant per second at 200, 300 and 400 °C. All are for the bare face, and count from reactants that lie apart, so crowding changes them. A rate is the constant times each reactant's coverage, and a landing's is for one site at its dose's pressure. The bonds and the prefactor are rev-vdW-DF2's, and the prefactor goes with the electronic barrier at 300 °C. The lists of fastest steps rank only scissions, chosen transfers and desorption, and not additions or most other reverse steps, which may be faster.", "cycle": {"simulation": "rev-vdW-DF2's at 400 °C", "outcome": "the cycles deposit an excess of the co-reactant's metal, with solid C favoured; the co-reactant by itself, from the clean face, goes on depositing its own metal", "route": "A closed route for one unit of film, which doesn't run at any useful rate. It's pieced together from the commonest steps in any of that simulation's cycles, with a preference for taking up a co-reactant and for ordinary by-products.", "net": {"reaction": "NiCp(NO)(g) + AlH(CH3)2(g) → NiAl(s) + CpH(g) + HCN(g) + CO(g) + 5/2 H2(g)", "electronic energy, and free energy at 200, 300 and 400 °C with each gas at 1 bar, in eV": {"rev-vdW-DF2": [-0.33, -2.75, -3.17, -3.58], "r²SCAN+rVV10": [-0.27, -2.68, -3.1, -3.52], "optB88-vdW": [-0.35, -2.76, -3.18, -3.6], "RPBE": [-0.26, -2.68, -3.1, -3.51]}, "agreement": "The functionals agree on the sign at 300 °C, where they differ by up to 0.08 eV, or 3% of its mean size.", "by_other_methods": {"about": "Enthalpy at 298 K, partly from measurement. The gases and the solid's free atoms are in each method, in Gaussians, with rev-vdW-DF2's vibrations. The atoms condense by their elements' measured enthalpies of sublimation (CRC Handbook, 2000), and a compound forms from its elements in rev-vdW-DF2. It has no spin–orbit coupling, whose lowering of a heavy atom would put deposition further downhill. No rate or simulation uses it. Against the tabulated enthalpies of 12 reductions of gaseous halides and oxides by H₂, the mean absolute error was 0.46 eV (20% of the mean size) in ωB97M-V, 0.55 (23%) in ωB97M(2) and 0.35 (15%) in CCSD(T). So ωB97M-V missed our pass mark (0.5 eV and 15%). On the 26 reactions by which the slabs' methods were checked, the mean absolute error was 0.72 eV (21% of the mean size) in ωB97M-V, 0.85 (25%) in ωB97M(2) and 0.32 (9.4%) in CCSD(T). On the 3 that burn ligands, the mean absolute error was 1.68 eV (2.7% of the mean size) in ωB97M-V, 1.68 (2.7%) in ωB97M(2) and 0.32 (2.1%) in CCSD(T) (on the 1 that gave a value). No scored case had Rh or Ir. The double hybrid ωB97M(2) can break down on Ni and Co complexes: it gives 4.0 eV for Ni(CO)4 → Ni + 4 CO, over twice CCSD(T)'s 1.9. No scored case had Co.", "enthalpy_at_25_°C_eV": {"CCSD(T)": -1.27, "ωB97M-V": -2.38, "ωB97M(2)": -0.65}}}, "doses": [{"dose": "NiCp(NO)", "sum": "NiCp(NO)(g) + Al* → NiAl(s) + CCHCHCHC* + H2(g) + N* + O*", "steps": [{"step": "NiCp(NO)(g) → NiCp(NO)*", "rev-vdW-DF2": [-2.1, 0.0, 3.8, 3.8, 3.7], "r²SCAN+rVV10": [-2.5, 0.0, 3.8, 3.8, 3.7], "optB88-vdW": [-2.23, 0.0, 3.8, 3.8, 3.7], "RPBE": [-0.57, 0.0, 3.8, 3.8, 3.4]}, {"step": "NiCp(NO)* → Ni(Cp)* + NO*", "rev-vdW-DF2": [0.05, 0.6, 7.1, 8.2, 8.9], "r²SCAN+rVV10": [0.05, 0.63, 6.7, 7.8, 8.7], "optB88-vdW": [0.06, 0.61, 6.9, 8.0, 8.8], "RPBE": [0.17, 0.66, 6.5, 7.6, 8.5], "bonds_at_the_saddle": "Ni–N 2.65 Å", "log10_prefactor": 13.4}, {"step": "Ni(Cp)* → Ni* + (Cp)*", "rev-vdW-DF2": [1.39, 1.74, -5.3, -2.1, 0.1], "r²SCAN+rVV10": [1.48, 1.93, -7.4, -3.9, -1.4], "optB88-vdW": [1.47, 1.74, -5.3, -2.2, 0.0], "RPBE": [1.8, 2.07, -8.8, -5.1, -2.4], "bonds_at_the_saddle": "Ni–C 2.98 Å", "log10_prefactor": 13.1}, {"step": "(Cp)* → cyclo[CCHCHCHCH]* + H*", "rev-vdW-DF2": [0.32, 1.06, 4.3, 6.1, 7.4], "r²SCAN+rVV10": [0.31, 1.13, 3.6, 5.5, 6.9], "optB88-vdW": [0.28, 1.0, 5.0, 6.7, 7.9], "RPBE": [0.35, 0.89, 6.2, 7.7, 8.7], "bonds_at_the_saddle": "C–H 1.81 Å", "log10_prefactor": 15.5}, {"step": "cyclo[CCHCHCHCH]* → cyclo[CCCHCHCH]* + H*", "rev-vdW-DF2": [0.14, 0.7, 6.8, 8.0, 8.8], "r²SCAN+rVV10": [0.0, 0.71, 6.7, 7.9, 8.7], "optB88-vdW": [0.15, 0.69, 6.9, 8.0, 8.8], "RPBE": [0.01, 0.66, 7.3, 8.3, 9.1], "bonds_at_the_saddle": "C–H 1.69 Å", "log10_prefactor": 14.1}, {"step": "cyclo[CCCHCHCH]* → CCHCHCHC*", "rev-vdW-DF2": [-0.09, 0.7, 6.0, 7.2, 8.1], "r²SCAN+rVV10": [-0.18, 0.76, 5.3, 6.7, 7.6], "optB88-vdW": [-0.06, 0.7, 6.0, 7.3, 8.1], "RPBE": [-0.02, 0.78, 5.2, 6.6, 7.5], "bonds_at_the_saddle": "C–C 2.06 Å", "log10_prefactor": 13.4}, {"step": "NO* → N* + O*", "rev-vdW-DF2": [-2.55, 0.24, 10.4, 10.8, 11.1], "r²SCAN+rVV10": [-2.72, 0.28, 9.9, 10.4, 10.8], "optB88-vdW": [-2.67, 0.19, 10.9, 11.2, 11.5], "RPBE": [-2.45, 0.35, 9.1, 9.8, 10.2], "bonds_at_the_saddle": "N–O 1.76 Å", "log10_prefactor": 12.9}, {"step": "2 H* → H2*", "note": "Its top is the highest of several saddles.", "rev-vdW-DF2": [0.57, 0.78, 5.4, 6.9, 7.9], "r²SCAN+rVV10": [0.86, 0.87, 4.4, 6.1, 7.3], "optB88-vdW": [0.44, 0.78, 5.5, 7.0, 8.0], "RPBE": [0.36, 0.74, 5.8, 7.3, 8.3], "bonds_at_the_saddle": "H–H 1.26 Å", "log10_prefactor": 13.8}, {"step": "H2* → H2(g)", "rev-vdW-DF2": [0.04, 0.04, 11.8, 11.7, 11.6], "r²SCAN+rVV10": [0.04, 0.04, 11.8, 11.7, 11.6], "optB88-vdW": [0.05, 0.05, 11.6, 11.6, 11.5], "RPBE": [-0.01, 0.0, 12.3, 12.1, 11.9], "log10_prefactor": 12.0}, {"step": "Ni* → Ni(s)", "reaction_energy_eV": {"rev-vdW-DF2": -0.96, "r²SCAN+rVV10": -1.2, "optB88-vdW": -0.92, "RPBE": -0.87}}, {"step": "Ni(s) + Al* → NiAl(s)", "reaction_energy_eV": {"rev-vdW-DF2": -1.5, "r²SCAN+rVV10": -1.62, "optB88-vdW": -1.43, "RPBE": -1.6}}]}, {"dose": "AlH(CH3)2", "sum": "AlH(CH3)2(g) + CCHCHCHC* + N* + O* → Al* + CpH(g) + HCN(g) + CO(g) + 3/2 H2(g)", "steps": [{"step": "AlH(CH3)2(g) → AlH(CH3)2*", "rev-vdW-DF2": [-1.78, 0.0, 3.7, 4.8, 4.9], "r²SCAN+rVV10": [-2.09, 0.0, 2.7, 4.1, 4.8], "optB88-vdW": [-1.72, 0.0, 3.6, 4.7, 4.9], "RPBE": [-1.06, 0.0, 4.6, 5.0, 4.9]}, {"step": "AlH(CH3)2* → Al(CH3)2* + H*", "rev-vdW-DF2": [-0.1, 0.06, 12.9, 13.0, 13.1], "r²SCAN+rVV10": [-0.14, 0.05, 13.0, 13.1, 13.1], "optB88-vdW": [-0.07, 0.08, 12.7, 12.8, 12.9], "RPBE": [-0.11, 0.06, 13.0, 13.1, 13.1], "bonds_at_the_saddle": "Al–H 2.54 Å", "log10_prefactor": 13.6}, {"step": "CCHCHCHC* → cyclo[CCCHCHCH]*", "rev-vdW-DF2": [0.09, 0.79, 4.8, 6.2, 7.3], "r²SCAN+rVV10": [0.18, 0.94, 3.2, 4.9, 6.2], "optB88-vdW": [0.06, 0.76, 5.1, 6.5, 7.5], "RPBE": [0.02, 0.79, 4.7, 6.2, 7.2], "bonds_at_the_saddle": "C–C 2.06 Å", "log10_prefactor": 13.2}, {"step": "Al(CH3)2* → Al(CH3)* + CH3*", "rev-vdW-DF2": [0.25, 0.42, 7.2, 8.0, 8.5], "r²SCAN+rVV10": [0.08, 0.36, 7.8, 8.5, 8.9], "optB88-vdW": [0.37, 0.45, 6.8, 7.7, 8.2], "RPBE": [0.39, 0.56, 5.7, 6.7, 7.4], "bonds_at_the_saddle": "Al–C 3.01 Å", "log10_prefactor": 11.7}, {"step": "Al(CH3)* → Al* + CH3*", "rev-vdW-DF2": [1.26, 1.47, -3.4, -0.7, 1.2], "r²SCAN+rVV10": [1.33, 1.69, -5.6, -2.5, -0.4], "optB88-vdW": [1.33, 1.47, -3.3, -0.6, 1.3], "RPBE": [1.63, 1.81, -6.9, -3.6, -1.3], "bonds_at_the_saddle": "Al–C 3.02 Å", "log10_prefactor": 12.3}, {"step": "CH3* → CH2* + H*", "times": "2", "rev-vdW-DF2": [0.4, 0.87, 5.1, 6.5, 7.5], "r²SCAN+rVV10": [0.36, 0.89, 5.0, 6.4, 7.5], "optB88-vdW": [0.43, 0.92, 4.6, 6.1, 7.2], "RPBE": [0.53, 0.96, 4.2, 5.8, 6.9], "bonds_at_the_saddle": "C–H 1.88 Å", "log10_prefactor": 14.2}, {"step": "CH2* → CH* + H*", "times": "2", "rev-vdW-DF2": [-0.35, 0.29, 10.6, 11.1, 11.4], "r²SCAN+rVV10": [-0.42, 0.27, 10.8, 11.2, 11.5], "optB88-vdW": [-0.31, 0.34, 10.1, 10.6, 11.0], "RPBE": [-0.32, 0.3, 10.5, 11.0, 11.3], "bonds_at_the_saddle": "C–H 1.61 Å", "log10_prefactor": 13.6}, {"step": "CH* → C* + H*", "rev-vdW-DF2": [0.27, 1.14, 2.3, 4.2, 5.6], "r²SCAN+rVV10": [0.14, 1.1, 2.8, 4.7, 6.0], "optB88-vdW": [0.32, 1.2, 1.7, 3.8, 5.2], "RPBE": [0.41, 1.28, 0.9, 3.1, 4.6], "bonds_at_the_saddle": "C–H 1.72 Å", "log10_prefactor": 14.3}, {"step": "CH* + O* → HCO*", "rev-vdW-DF2": [1.03, 1.61, -4.0, -1.0, 1.1], "r²SCAN+rVV10": [1.12, 1.7, -5.0, -1.8, 0.4], "optB88-vdW": [1.11, 1.7, -5.0, -1.8, 0.5], "RPBE": [0.8, 1.6, -3.9, -0.9, 1.2], "bonds_at_the_saddle": "C–O 1.73 Å", "log10_prefactor": 13.1}, {"step": "HCO* → CO* + H*", "rev-vdW-DF2": [-0.51, 0.85, 6.2, 7.6, 8.5], "r²SCAN+rVV10": [-0.63, 0.94, 5.2, 6.8, 7.9], "optB88-vdW": [-0.43, 0.87, 6.0, 7.4, 8.4], "RPBE": [-0.65, 0.73, 7.5, 8.6, 9.4], "bonds_at_the_saddle": "C–H 1.43 Å", "log10_prefactor": 15.0}, {"step": "cyclo[CCCHCHCH]* + H* → cyclo[CCHCHCHCH]*", "rev-vdW-DF2": [-0.14, 0.56, 6.8, 7.9, 8.7], "r²SCAN+rVV10": [0.0, 0.71, 5.3, 6.6, 7.6], "optB88-vdW": [-0.15, 0.54, 7.1, 8.2, 8.9], "RPBE": [-0.01, 0.65, 6.0, 7.2, 8.1], "bonds_at_the_saddle": "C–H 1.69 Å", "log10_prefactor": 12.9}, {"step": "cyclo[CCHCHCHCH]* + H* → (Cp)*", "rev-vdW-DF2": [-0.32, 0.75, 6.2, 7.6, 8.6], "r²SCAN+rVV10": [-0.31, 0.82, 5.4, 7.0, 8.1], "optB88-vdW": [-0.28, 0.72, 6.5, 7.9, 8.8], "RPBE": [-0.35, 0.54, 8.4, 9.4, 10.1], "bonds_at_the_saddle": "C–H 1.81 Å", "log10_prefactor": 14.2}, {"step": "(Cp)* + H* → CpH*", "rev-vdW-DF2": [0.25, 0.92, 4.5, 6.3, 7.5], "r²SCAN+rVV10": [0.38, 1.23, 1.2, 3.5, 5.1], "optB88-vdW": [0.22, 0.76, 6.3, 7.7, 8.7], "RPBE": [0.1, 0.58, 8.2, 9.3, 10.1], "bonds_at_the_saddle": "C–H 1.57 Å", "log10_prefactor": 14.4}, {"step": "CpH* → CpH(g)", "rev-vdW-DF2": [0.67, 0.67, 11.1, 12.3, 13.0], "r²SCAN+rVV10": [0.94, 0.94, 8.3, 9.9, 11.1], "optB88-vdW": [0.52, 0.52, 12.7, 13.1, 13.1], "RPBE": [-0.51, 0.0, 13.0, 13.1, 13.1], "log10_prefactor": 18.2}, {"step": "CO* → CO(g)", "rev-vdW-DF2": [1.29, 1.29, 2.7, 4.9, 6.4], "r²SCAN+rVV10": [1.47, 1.47, 0.7, 3.3, 5.0], "optB88-vdW": [1.23, 1.23, 3.2, 5.3, 6.8], "RPBE": [0.92, 0.92, 6.5, 8.0, 9.1], "log10_prefactor": 16.2}, {"step": "C* + N* → CN*", "rev-vdW-DF2": [-0.17, 1.73, -5.2, -2.0, 0.3], "r²SCAN+rVV10": [-0.13, 1.91, -7.2, -3.6, -1.1], "optB88-vdW": [-0.14, 1.73, -5.2, -2.0, 0.2], "RPBE": [-0.37, 1.63, -4.1, -1.1, 1.0], "bonds_at_the_saddle": "C–N 2.01 Å", "log10_prefactor": 13.2}, {"step": "CN* + H* → HCN*", "rev-vdW-DF2": [0.02, 1.04, 1.9, 3.8, 5.2], "r²SCAN+rVV10": [0.13, 1.22, -0.1, 2.2, 3.8], "optB88-vdW": [0.0, 1.04, 1.8, 3.7, 5.1], "RPBE": [-0.01, 1.07, 1.5, 3.5, 4.9], "bonds_at_the_saddle": "C–H 1.45 Å", "log10_prefactor": 12.9}, {"step": "HCN* → HCN(g)", "rev-vdW-DF2": [1.23, 1.23, 4.2, 6.4, 7.9], "r²SCAN+rVV10": [1.52, 1.52, 1.1, 3.8, 5.7], "optB88-vdW": [1.16, 1.16, 4.9, 7.0, 8.4], "RPBE": [0.42, 0.42, 12.9, 13.1, 13.1], "log10_prefactor": 17.2}, {"step": "2 H* → H2*", "times": "3/2", "values": "as above"}, {"step": "H2* → H2(g)", "times": "3/2", "values": "as above"}]}]}, "competing_reactions": {"fastest_steps_of_each_reactant_and_ligand": {"NiCp(NO)*": [{"step": "NiCp(NO)* → Ni(Cp)* + NO*", "values": "as above"}, {"step": "NiCp(NO)* → Ni(cyclo[CCHCHCHCH])(NO)* + H*", "rev-vdW-DF2": [0.67, 1.54, -2.0, 0.6, 2.4], "r²SCAN+rVV10": [0.65, 1.52, -1.8, 0.7, 2.5], "optB88-vdW": [0.72, 1.66, -3.3, -0.5, 1.4], "RPBE": [0.89, 1.88, -5.6, -2.4, -0.2], "bonds_at_the_saddle": "C–H 1.69 Å", "log10_prefactor": 14.1}, {"step": "NiCp(NO)* → NiCp(NO)(g)", "rev-vdW-DF2": [2.1, 2.1, -4.4, -0.6, 2.1], "r²SCAN+rVV10": [2.5, 2.5, -8.6, -4.1, -0.9], "optB88-vdW": [2.23, 2.23, -5.7, -1.7, 1.1], "RPBE": [0.57, 0.57, 11.9, 12.9, 13.1], "log10_prefactor": 17.9}], "AlH(CH3)2*": [{"step": "AlH(CH3)2* → Al(CH3)2* + H*", "values": "as above"}, {"step": "AlH(CH3)2* → AlH(CH3)* + CH3*", "rev-vdW-DF2": [0.28, 0.39, 8.0, 8.7, 9.2], "r²SCAN+rVV10": [0.11, 0.31, 8.8, 9.3, 9.7], "optB88-vdW": [0.39, 0.43, 7.5, 8.3, 8.8], "RPBE": [0.39, 0.53, 6.5, 7.4, 8.1], "bonds_at_the_saddle": "Al–C 2.99 Å", "log10_prefactor": 12.1}, {"step": "AlH(CH3)2* → AlH(CH3)2(g)", "rev-vdW-DF2": [1.78, 1.78, -1.3, 1.8, 4.0], "r²SCAN+rVV10": [2.09, 2.09, -4.5, -0.8, 1.7], "optB88-vdW": [1.72, 1.72, -0.7, 2.3, 4.5], "RPBE": [1.06, 1.06, 6.4, 8.2, 9.4], "log10_prefactor": 17.5}], "(Cp)*": [{"step": "(Cp)* → cyclo[CCHCHCHCH]* + H*", "values": "as above"}], "NO*": [{"step": "NO* → N* + O*", "values": "as above"}, {"step": "NO* → NO(g)", "rev-vdW-DF2": [2.03, 2.03, -4.4, -0.8, 1.8], "r²SCAN+rVV10": [2.14, 2.14, -5.6, -1.7, 1.0], "optB88-vdW": [2.07, 2.07, -4.8, -1.1, 1.5], "RPBE": [1.06, 1.06, 5.9, 7.8, 9.1], "log10_prefactor": 17.1}], "CH3*": [{"step": "CH3* → CH2* + H*", "values": "as above"}, {"step": "CH3* → CH3(g)", "rev-vdW-DF2": [1.69, 1.69, -0.5, 2.4, 4.4], "r²SCAN+rVV10": [1.69, 1.69, -0.6, 2.4, 4.4], "optB88-vdW": [1.59, 1.59, 0.5, 3.3, 5.2], "RPBE": [1.12, 1.12, 5.5, 7.4, 8.7], "log10_prefactor": 17.2}]}, "the_precursor_alone": {"about": "One dose and purge of the precursor on the clean face at 400 °C, in rev-vdW-DF2's simulation.", "gases_given_off_less_taken_up_per_nm2": {"H2(g)": 2.7, "NiCp(NO)(g)": -2.4, "N2(g)": 0.02, "HCN(g)": 0.0098, "CpH(g)": 0.0068}, "left_on_each_nm2": {"O*": 2.4, "N*": 2.3, "CCHCHCHC*": 1.4, "CCHCHCC*": 0.76, "cyclo[CCCHCHCH]*": 0.19}, "one_of_its_routes": "3/2 NiAl(s) + NiCp(NO)(g) → 1/2 Ni5Al3(s) + CCHCHCHC* + H2(g) + N* + O*", "steps": [{"step": "NiCp(NO)(g) → NiCp(NO)*", "values": "as above"}, {"step": "NiCp(NO)* → Ni(Cp)* + NO*", "values": "as above"}, {"step": "Ni(Cp)* → Ni* + (Cp)*", "values": "as above"}, {"step": "(Cp)* → cyclo[CCHCHCHCH]* + H*", "values": "as above"}, {"step": "cyclo[CCHCHCHCH]* → cyclo[CCCHCHCH]* + H*", "values": "as above"}, {"step": "cyclo[CCCHCHCH]* → CCHCHCHC*", "values": "as above"}, {"step": "NO* → N* + O*", "values": "as above"}, {"step": "2 H* → H2*", "values": "as above"}, {"step": "H2* → H2(g)", "values": "as above"}, {"step": "Ni* → Ni(s)", "values": "as above"}, {"step": "5/2 NiAl(s) → 1/2 Ni5Al3(s) + Al*", "times": "3/5", "reaction_energy_eV": {"rev-vdW-DF2": 1.19, "r²SCAN+rVV10": 1.42, "optB88-vdW": 1.12, "RPBE": 1.33}}, {"step": "2/3 Ni(s) + Al* → 1/3 Ni2Al3(s)", "times": "3/2", "reaction_energy_eV": {"rev-vdW-DF2": -1.22, "r²SCAN+rVV10": -1.33, "optB88-vdW": -1.2, "RPBE": -1.33}}, {"step": "5/9 Ni2Al3(s) → 2/9 Ni5Al3(s) + Al*", "times": "9/10", "reaction_energy_eV": {"rev-vdW-DF2": 0.91, "r²SCAN+rVV10": 1.05, "optB88-vdW": 0.9, "RPBE": 1.02}}]}, "by_thermodynamics": {"about": "Each reactant's most favourable overall reaction by itself or with the film, whatever its rate, among the calculated solids and this network's gases, by rev-vdW-DF2's free energy at 300 °C.", "NiCp(NO)": {"reaction": "17/3 NiAl(s) + NiCp(NO)(g) → 4/3 Ni5Al3(s) + 1/3 Al2O3(s) + AlN(s) + 15/4 C(s) + 5/4 CH4(g)", "electronic energy, and free energy at 200, 300 and 400 °C with each gas at 1 bar, in eV": {"rev-vdW-DF2": [-9.3, -8.93, -8.85, -8.76], "r²SCAN+rVV10": [-9.83, -9.46, -9.38, -9.3], "optB88-vdW": [-9.89, -9.52, -9.44, -9.35], "RPBE": [-7.26, -6.89, -6.81, -6.72]}, "agreement": "The functionals agree on the sign at 300 °C, where they differ by up to 2.63 eV, or 31% of its mean size."}, "AlH(CH3)2": {"reaction": "2 NiAl(s) + AlH(CH3)2(g) → Ni2Al3(s) + 1/4 C(s) + 7/4 CH4(g)", "electronic energy, and free energy at 200, 300 and 400 °C with each gas at 1 bar, in eV": {"rev-vdW-DF2": [-2.04, -1.97, -1.98, -1.99], "r²SCAN+rVV10": [-2.14, -2.07, -2.08, -2.09], "optB88-vdW": [-1.98, -1.91, -1.92, -1.93], "RPBE": [-1.93, -1.87, -1.88, -1.88]}, "agreement": "The functionals agree on the sign at 300 °C, where they differ by up to 0.20 eV, or 10% of its mean size."}}, "decomposition_in_the_gas": {"method": "Single points in Gaussian bases in our DFT code, on PBE0-D3(BJ) structures, for the single steps that a search with the learned potential OrbMol-v2 found likeliest. Saddles have transition-state theory's rates, and bonds that break without one a ceiling, from rejoining at every collision. The rates are for 10 Pa of the vapour in 100 Pa of N2, and are forward ones alone, so less is lost where the products rejoin. Surfaces, chains and routes of several steps aren't counted, and can be far faster. Against 5 measured rates of silanes' and aluminium alkyls' eliminations at high pressure, the rates were off by a mean factor of 18.1 in ωB97M-V, 19.8 in PBE0-D3(BJ) and 86.0 in r²SCAN-D4. As free-energy barriers, in ωB97M-V, 8 differences between them of over 0.2 eV (0.68 on average) were 29% off, and 100% had the right sign. So ωB97M-V missed our pass mark (tenfold, with differences under 50% off and 85% right in sign). No transition metal's rate was checked, nor the slowing at low pressure. These rates aren't in the simulation.", "NiCp(NO)": {"fastest_at_400_°C": "NiCp(NO) → NiCp + NO", "doubts": ["Some of these results are doubtful; see the notes after them."], "log10 of a ceiling on the calculated channels' forward rate per second at 200, 300 and 400 °C": {"ωB97M-V": [-5.5, -1.3, 1.3], "PBE0-D3(BJ)": [-10.2, -5.0, -1.4], "r²SCAN-D4": [-22.2, -14.8, -9.7], "ωB97M(2)": [-17.9, -11.3, -6.7], "CCSD(T)": [-17.3, -10.8, -6.3]}, "notes_on_the_results": {"doubts": ["ωB97M-V's energy of NiCp(NO) → NiCp + NO is 108 kJ/mol below CCSD(T)'s 351 (both electronic), so the main value is unsure."]}}, "AlH(CH3)2": {"fastest_at_400_°C": "AlH(CH3)2 → AlH(CH3) + CH3", "log10 of a ceiling on the calculated channels' forward rate per second at 200, 300 and 400 °C": {"ωB97M-V": [-20.9, -14.0, -9.5], "PBE0-D3(BJ)": [-19.9, -12.5, -7.8], "r²SCAN-D4": [-18.8, -11.5, -6.9], "ωB97M(2)": [-21.1, -13.9, -9.3], "CCSD(T)": [-20.2, -13.2, -8.7]}, "notes_on_the_results": {"doubts": ["The splitting of Al2H2(CH3)4 or Al3H3(CH3)6 isn't counted as decomposition. In ωB97M-V, under 0.1% of the formula units in 10 Pa are single AlH(CH3)2 at 100 °C, and 99.9% at 400 °C. The total lacks their reactions with each other, and the oligomers' own channels."]}}}}, "simulated_growth": {"about": "Simulated every 25 °C. Growth is the metal's atoms a nm² in the last cycle, and counts from 0.15. It's unlimited, as in chemical vapour deposition, if it's over 30 or if a dose of the precursor by itself still deposits over a quarter as much after 200 to 1,900 s of it, on the shared steps, which lack any traps or routes that this cycle's add. That deposit may then still be changing, by tenfold or more. What one reactant deposits otherwise is named at about that share, and etching is a net loss of the metal. Such rates assume an endless supply of gas. Self-limited growth needn't be saturated, since the cycle may clear the residues that stop a reactant by itself. A window is where growth is self-limited, the metal's share of the deposit is within 9 at.% of the film's, the precursor doesn't go on depositing with its residues, and no foreign solid is named. One is named only if it's favoured at the end of every dose (in unlimited growth, of the precursor's), among the elements and the incomplete set of compounds, nearly all binary, that were calculated. The face also has to hold over one atom a nm² of each of its foreign elements, even if only in whole ligands, so a solid may be favoured within a window too. Of several, the one that gains most for each of its atoms is named, though another may be more stable. All four functionals put every checked deposition from a halide, a carbonyl or RuO4 too far uphill, by about half of its enthalpy's mean size, so a lack of growth, or etching, may be false even where they agree.", "doubt": "The precursor's carbon has no sink in the model's main runs, so any that stays shuts the face, and limits the growth by assumption. A lack of deposition by the precursor alone, or a window's upper end, is therefore no sign that it's stable. In the other limit, if its carbon can also become graphite with no barrier, which may be too easy, the precursor alone still stops up to 650 °C in rev-vdW-DF2. Other residues, or fragments that don't reach bare C, can still shut the face, so that is no sign of stability either. Near or below the simulated amounts of Al(CH3)*, DFT's layers rebuild the face or react, so their saturation is unsure, and a real face may go on reacting.", "rev-vdW-DF2": {"outcomes": {"50 to 200 °C": "no growth of NiAl, with solid C favoured", "225 °C": "no growth of NiAl, with solid AlN favoured; the co-reactant by itself, from the clean face, goes on depositing its own metal", "250 to 300 °C": "the cycles deposit an excess of the co-reactant's metal, with solid AlN favoured; the co-reactant by itself, from the clean face, goes on depositing its own metal", "325 to 650 °C": "the cycles deposit an excess of the co-reactant's metal, with solid C favoured; the co-reactant by itself, from the clean face, goes on depositing its own metal"}, "°C": [100, 150, 200, 250, 300, 350, 400], "Ni in a cycle": [0, 0, 0, 0.008, 0, 0, 0], "Al in a cycle": [0, 0, 0, 1.0, 15, 140, 890], "Ni from the precursor alone, with no sink for its carbon": [0, 0, 0, 0, 0.024, 0, 0], "Ni from the precursor alone, if its residues can form solids, and its carbon graphite, with no barrier": [0, 0, 0, 0, 0.024, 0, 0.023], "atoms from AlH(CH3)2 alone, in one dose after a long exposure of the clean face": [0, 0, 0, 1.0, 15, 140, 890], "still_changing_in_the_last_cycle": "200 °C", "C left in broken ligands by its first dose": [0, 0, 0, 0.023, 0.61, 6.8, 12], "at_225_°C_where_the_cycles_give_no_growth": {"left_on_each_nm2": {"Al*": 13, "Al(CH3)*": 8.5, "O*": 2.3, "Ni(Cp)*": 2.1}, "most_limiting_step": "Ni(Cp)* → Ni* + (Cp)*, in the dose and purge of AlH(CH3)2. Its barrier on the bare face is 1.74 eV. Made ten times faster both ways, it raises the growth a few cycles later from 0.0022 to 0.018, the most of 11 tried that pile up no residue. Over the last 20 of 200 more cycles the mean growth is 0.0047 with that haste, and 0.0018 without. It makes a bare adatom, which real growth may not need."}}, "r²SCAN+rVV10": {"outcomes": {"50 to 275 °C": "no growth of NiAl, with solid C favoured", "300 °C": "no growth of NiAl, with solid AlN favoured; the co-reactant by itself, from the clean face, goes on depositing its own metal", "325 to 350 °C": "the cycles deposit an excess of the co-reactant's metal, with solid AlN favoured; the co-reactant by itself, from the clean face, goes on depositing its own metal", "375 to 650 °C": "the cycles deposit an excess of the co-reactant's metal, with solid C favoured; the co-reactant by itself, from the clean face, goes on depositing its own metal"}, "°C": [100, 150, 200, 250, 300, 350, 400], "Ni in a cycle": [0, 0, 0, 0, 0, 0, 0], "Al in a cycle": [0, 0, 0, 0.0083, 0.3, 3.9, 36], "Ni from the precursor alone, with no sink for its carbon": [0, 0, 0, 0, 0.017, 0, 0], "Ni from the precursor alone, if its residues can form solids, and its carbon graphite, with no barrier": [0, 0, 0, 0, 0.017, 0, 0.018], "atoms from AlH(CH3)2 alone, in one dose after a long exposure of the clean face": [0, 0, 0, 0, 0.27, 3.7, 36], "still_changing_in_the_last_cycle": "275 to 300 °C", "C left in broken ligands by its first dose": [0, 0, 0, 0, 0.11, 1.9, 11], "at_300_°C_where_the_cycles_give_no_growth": {"left_on_each_nm2": {"Al*": 13, "Al(CH3)*": 8.5, "O*": 2.5, "N*": 2.3}, "most_limiting_step": "None was confirmed. Making Ni(Cp)* → Ni* + (Cp)* ten times faster both ways raises the growth a few cycles later from 0.0032 to 0.0051, the most of 5 tried that pile up no residue, but that gain fades. Over the last 20 of 200 more cycles the mean growth is 0.00011 with that haste, and 9.7e-05 without. No other step was followed so long."}}, "optB88-vdW": {"outcomes": {"50 to 175 °C": "no growth of NiAl, with solid C favoured", "200 °C": "no growth of NiAl, with solid AlN favoured", "225 to 250 °C": "no growth of NiAl, with solid AlN favoured; the co-reactant by itself, from the clean face, goes on depositing its own metal", "275 to 350 °C": "the cycles deposit an excess of the co-reactant's metal, with solid AlN favoured; the co-reactant by itself, from the clean face, goes on depositing its own metal", "375 to 475 °C": "the cycles deposit an excess of the co-reactant's metal, with solid Al2O3 favoured; the co-reactant by itself, from the clean face, goes on depositing its own metal", "500 to 650 °C": "the cycles deposit an excess of the co-reactant's metal, with solid C favoured; the co-reactant by itself, from the clean face, goes on depositing its own metal"}, "°C": [100, 150, 200, 250, 300, 350, 400], "Ni in a cycle": [0, 0, 0, 0.01, 0, 0.019, 0.041], "Al in a cycle": [0, 0, 0, 0.51, 8.7, 81, 500], "Ni from the precursor alone, with no sink for its carbon": [0, 0, 0, 0, 0.029, 0, 0.0058], "Ni from the precursor alone, if its residues can form solids, and its carbon graphite, with no barrier": [0, 0, 0, 0, 0.029, 0, 0.0092], "atoms from AlH(CH3)2 alone, in one dose after a long exposure of the clean face": [0, 0, 0, 1.1, 8.7, 81, 500], "still_changing_in_the_last_cycle": "225, 275, 400 to 450 and 500 °C", "C left in broken ligands by its first dose": [0, 0, 0, 0.02, 0.53, 6.2, 12], "at_250_°C_where_the_cycles_give_no_growth": {"left_on_each_nm2": {"Al*": 13, "Al(CH3)*": 8.5, "O*": 3.0, "N*": 2.6}, "most_limiting_step": "The face is still slowly filling with N and O, of which the doses remove less than they bring."}}, "RPBE": {"outcomes": {"50 to 325 °C": "no growth of NiAl, with solid C favoured", "350 °C": "no growth of NiAl, with solid Al2O3 favoured; the co-reactant by itself, from the clean face, goes on depositing its own metal", "375 to 450 °C": "the cycles deposit an excess of the co-reactant's metal, with solid Al2O3 favoured; the co-reactant by itself, from the clean face, goes on depositing its own metal", "475 to 500 °C": "the cycles deposit an excess of the co-reactant's metal, off the film's composition, with solid Al2O3 favoured; the co-reactant by itself, from the clean face, goes on depositing its own metal", "525 to 650 °C": "the cycles deposit an excess of the co-reactant's metal, off the film's composition, with solid C favoured; the co-reactant by itself, from the clean face, goes on depositing its own metal"}, "°C": [100, 150, 200, 250, 300, 350, 400], "Ni in a cycle": [0, 0, 0, 0, 0, 0.016, 0.047], "Al in a cycle": [0, 0, 0, 0, 0.023, 0.57, 5.1], "Ni from the precursor alone, with no sink for its carbon": [0, 0, 0, 0, 0, 0.013, 0.014], "Ni from the precursor alone, if its residues can form solids, and its carbon graphite, with no barrier": [0, 0, 0, 0, 0, 0.013, 0.017], "atoms from AlH(CH3)2 alone, in one dose after a long exposure of the clean face": [0, 0, 0, 0, 0.015, 0.4, 4.4], "C left in broken ligands by its first dose": [0, 0, 0, 0, 0, 0.025, 0.37], "at_350_°C_where_the_cycles_give_no_growth": {"left_on_each_nm2": {"Al*": 13, "Al(CH3)*": 6.3, "O*": 1.1, "Ni(Cp)*": 0.47}, "most_limiting_step": "The face is still slowly filling with O, of which the doses remove less than they bring."}}, "rev-vdW-DF2, if every adsorbate crowds every other": {"50 to 275 °C": "no growth of NiAl, with solid AlN favoured", "300 °C": "no growth of NiAl, with solid AlN favoured; the co-reactant by itself, from the clean face, goes on depositing its own metal", "325 to 475 °C": "the cycles deposit an excess of the co-reactant's metal, with solid Al2O3 favoured; the co-reactant by itself, from the clean face, goes on depositing its own metal", "500 to 550 °C": "the cycles deposit an excess of the co-reactant's metal, off the film's composition, with solid Al2O3 favoured; the co-reactant by itself, from the clean face, goes on depositing its own metal", "575 °C": "the cycles deposit an excess of the co-reactant's metal, off the film's composition; the co-reactant by itself, from the clean face, goes on depositing its own metal", "600 to 650 °C": "the cycles deposit an excess of the co-reactant's metal, off the film's composition, with solid C favoured; the co-reactant by itself, from the clean face, goes on depositing its own metal"}}, "one_simulated_cycle": {"about": "Cycle 100 of rev-vdW-DF2's simulation at 400 °C, on each nm². Only the largest amounts are given.", "doses": [{"dose": "NiCp(NO)", "gases_given_off_less_taken_up": {"CH3(g)": 0.43, "H2(g)": 0.076, "AlH(CH3)2(g)": 0.011}, "left_after_its_purge": {"Al*": 13, "Al(CH3)*": 6.4, "CCHCHCC*": 2.8, "CCHCHC*": 1.1, "O*": 0.51, "CCHCHCHC*": 0.29}, "change_in_solids": {"Al(s)": 0.44}}, {"dose": "AlH(CH3)2", "gases_given_off_less_taken_up": {"CH3(g)": 1700, "AlH(CH3)2(g)": -900, "H2(g)": 550, "C2H2(g)": 40, "Al(CH3)3(g)": 3.5, "CpH(g)": 2.9, "CH4(g)": 2.4}, "left_after_its_purge": {"Al*": 13, "Al(CH3)*": 6.9, "CCHCHCC*": 2.7, "CCHCHC*": 1.1, "O*": 0.5, "CCHCHCHC*": 0.42}, "change_in_solids": {"Al(s)": 890}}], "atoms_still_piling_up_in_each_cycle": {"C": 0.013, "H": 0.0053}}, "simulated_window_up_to_400_°C": {"rev-vdW-DF2": "none", "r²SCAN+rVV10": "none", "optB88-vdW": "none", "RPBE": "none", "agreement": "No functional has one.", "rev-vdW-DF2, if every adsorbate crowds every other": "none"}}